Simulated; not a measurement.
{"material": "Hg in Ti", "family": "solutes and basal stacking faults in ruthenium and titanium", "design": {"metal": "Ti", "solute": "Hg"}, "subject": "A solute's effect on the basal stacking fault I₂ of an hcp metal", "method": "The DFT code: r²SCAN with PAW at 420 eV and Gaussian smearing of 0.2 eV, extrapolated to none. Periodic stacks of six basal layers of four atoms, with and without the intrinsic fault I₂, have their atoms relaxed in a fixed cell, on a mesh of 17×17×6 k-points in Ru and 15×15×6 in Ti. A solute's volume comes from the stress in a crystal of 96 atoms, which the learned potential PET-OMat (for Ru) or PET-MAD (for Ti) relaxes first. V, Cr, Mn, Fe and Co are given a starting spin. If that potential finds that a rattle lowers any stack with the solute, all four start from its rattled minima, on a coarser mesh.", "check_against_measurements": {"summary": "No measured slope was found for any hcp metal, so the checks are on others. Five solutes' slopes in Cu and Ag were off by 60% of their size, and the ratio between two pure fcc metals' faults by about 30%. A sixth slope, of Mg in Al (Kritzinger 1967), whose measured change is within its own error, was missed by 36 mJ/m² for each at.%. The one hcp metal with a measured fault, Co, came out with the wrong sign (−75 mJ/m², against 27, Korner 1983), and so isn't offered.", "properties": {"slope of the stacking-fault energy": {"bar": "unchecked", "least_change_taken_as_resolved": "20 mJ/m² per at.%"}}}, "limits": "All is at 0 K. The solute takes the place of a metal atom and lies at random, so it doesn't gather at the fault, and whether it would dissolve or precipitate isn't tested. Each solute has six images of itself two bond lengths away in its layer, with their spins parallel, and the slope is that between 0 and 4.2 at.%. A solute with spin starts from one state in each cell, and no lower one is sought.", "values": [{"property": "volume that one dissolved atom adds", "value": 1.84, "unit": "Å³"}, {"property": "stacking-fault energy of the pure metal", "value": 349.498, "unit": "mJ/m²"}, {"property": "slope of the stacking-fault energy", "value": -22.115, "unit": "mJ/m² per at.%"}], "report": "Ti is hcp here, with a = 2.935 Å, c = 4.637 Å and a bulk modulus of 118 GPa.\nIn the grain, Hg (in place of one Ti, 12 neighbours at 2.90–2.95 Å and the next at 4.16) changes the volume by +1.84 Å³, or +11% of one Ti atom's. The learned potential PET-MAD relaxed that cell, and r²SCAN relaxed it further.\nAt 0 K, the intrinsic stacking fault of pure Ti costs 349.5 mJ/m². With Hg as a quarter of the first, second or third layer from the fault, it costs 194.4, 230.4 or 347.3. Their mean, 257.4, stands for a random solution of 4.2 at.%, at that solution's own volume, so each at.% changes the fault's energy by -22.12 mJ/m².", "cells": [{"cell": "clean grain", "k_mesh": [5, 5, 4], "energy_eV": -240419.26746947475, "stress_GPa": [[-0.0823, -0.0, 0.0], [-0.0, -0.0823, 0.0], [0.0, 0.0, -0.0944]], "total_site_moment_bohr_magnetons": 0.0, "start_made_by": "the ideal lattice", "start_angstrom": {"symbols": ["Ti", "Ti", "Ti", "Ti", "Ti", "Ti", "Ti", "Ti", "Ti", "Ti", "Ti", "Ti", "Ti", "Ti", "Ti", "Ti", "Ti", "Ti", "Ti", "Ti", "Ti", "Ti", "Ti", "Ti", "Ti", "Ti", "Ti", "Ti", "Ti", "Ti", "Ti", "Ti", "Ti", "Ti", "Ti", "Ti", "Ti", "Ti", "Ti", "Ti", "Ti", "Ti", "Ti", "Ti", "Ti", "Ti", "Ti", "Ti", "Ti", "Ti", "Ti", "Ti", "Ti", "Ti", "Ti", "Ti", "Ti", "Ti", "Ti", "Ti", "Ti", "Ti", "Ti", "Ti", "Ti", "Ti", "Ti", "Ti", "Ti", "Ti", "Ti", "Ti", "Ti", "Ti", "Ti", "Ti", "Ti", "Ti", "Ti", "Ti", "Ti", "Ti", "Ti", "Ti", "Ti", "Ti", "Ti", "Ti", "Ti", "Ti", "Ti", "Ti", "Ti", "Ti", "Ti", "Ti"], "cell": [[11.7404, 0.0, 0.0], [-5.8702, 10.167485, 0.0], [0.0, 0.0, 13.9107]], "positions": [[0.0, 0.0, 0.0], [0.0, 1.694581, 2.31845], [0.0, 0.0, 4.6369], [0.0, 1.694581, 6.95535], [0.0, 0.0, 9.2738], [0.0, 1.694581, 11.59225], [-1.46755, 2.541871, 0.0], [-1.46755, 4.236452, 2.31845], [-1.46755, 2.541871, 4.6369], [-1.46755, 4.236452, 6.95535], [-1.46755, 2.541871, 9.2738], [-1.46755, 4.236452, 11.59225], [-2.9351, 5.083742, 0.0], [-2.9351, 6.778323, 2.31845], [-2.9351, 5.083742, 4.6369], [-2.9351, 6.778323, 6.95535], [-2.9351, 5.083742, 9.2738], [-2.9351, 6.778323, 11.59225], [-4.40265, 7.625613, 0.0], [-4.40265, 9.320194, 2.31845], [-4.40265, 7.625613, 4.6369], [-4.40265, 9.320194, 6.95535], [-4.40265, 7.625613, 9.2738], [-4.40265, 9.320194, 11.59225], [2.9351, 0.0, 0.0], [2.9351, 1.694581, 2.31845], [2.9351, 0.0, 4.6369], [2.9351, 1.694581, 6.95535], [2.9351, 0.0, 9.2738], [2.9351, 1.694581, 11.59225], [1.46755, 2.541871, 0.0], [1.46755, 4.236452, 2.31845], [1.46755, 2.541871, 4.6369], [1.46755, 4.236452, 6.95535], [1.46755, 2.541871, 9.2738], [1.46755, 4.236452, 11.59225], [0.0, 5.083742, 0.0], [0.0, 6.778323, 2.31845], [0.0, 5.083742, 4.6369], [0.0, 6.778323, 6.95535], [0.0, 5.083742, 9.2738], [0.0, 6.778323, 11.59225], [-1.46755, 7.625613, 0.0], [-1.46755, 9.320194, 2.31845], [-1.46755, 7.625613, 4.6369], [-1.46755, 9.320194, 6.95535], [-1.46755, 7.625613, 9.2738], [-1.46755, 9.320194, 11.59225], [5.8702, 0.0, 0.0], [5.8702, 1.694581, 2.31845], [5.8702, 0.0, 4.6369], [5.8702, 1.694581, 6.95535], [5.8702, 0.0, 9.2738], [5.8702, 1.694581, 11.59225], [4.40265, 2.541871, 0.0], [4.40265, 4.236452, 2.31845], [4.40265, 2.541871, 4.6369], [4.40265, 4.236452, 6.95535], [4.40265, 2.541871, 9.2738], [4.40265, 4.236452, 11.59225], [2.9351, 5.083742, 0.0], [2.9351, 6.778323, 2.31845], [2.9351, 5.083742, 4.6369], [2.9351, 6.778323, 6.95535], [2.9351, 5.083742, 9.2738], [2.9351, 6.778323, 11.59225], [1.46755, 7.625613, 0.0], [1.46755, 9.320194, 2.31845], [1.46755, 7.625613, 4.6369], [1.46755, 9.320194, 6.95535], [1.46755, 7.625613, 9.2738], [1.46755, 9.320194, 11.59225], [8.8053, 0.0, 0.0], [8.8053, 1.694581, 2.31845], [8.8053, 0.0, 4.6369], [8.8053, 1.694581, 6.95535], [8.8053, 0.0, 9.2738], [8.8053, 1.694581, 11.59225], [7.33775, 2.541871, 0.0], [7.33775, 4.236452, 2.31845], [7.33775, 2.541871, 4.6369], [7.33775, 4.236452, 6.95535], [7.33775, 2.541871, 9.2738], [7.33775, 4.236452, 11.59225], [5.8702, 5.083742, 0.0], [5.8702, 6.778323, 2.31845], [5.8702, 5.083742, 4.6369], [5.8702, 6.778323, 6.95535], [5.8702, 5.083742, 9.2738], [5.8702, 6.778323, 11.59225], [4.40265, 7.625613, 0.0], [4.40265, 9.320194, 2.31845], [4.40265, 7.625613, 4.6369], [4.40265, 9.320194, 6.95535], [4.40265, 7.625613, 9.2738], [4.40265, 9.320194, 11.59225]]}, "relaxed_by_dft_angstrom": {"symbols": ["Ti", "Ti", "Ti", "Ti", "Ti", "Ti", "Ti", "Ti", "Ti", "Ti", "Ti", "Ti", "Ti", "Ti", "Ti", "Ti", "Ti", "Ti", "Ti", "Ti", "Ti", "Ti", "Ti", "Ti", "Ti", "Ti", "Ti", "Ti", "Ti", "Ti", "Ti", "Ti", "Ti", "Ti", "Ti", "Ti", "Ti", "Ti", "Ti", "Ti", "Ti", "Ti", "Ti", "Ti", "Ti", "Ti", "Ti", "Ti", "Ti", "Ti", "Ti", "Ti", "Ti", "Ti", "Ti", "Ti", "Ti", "Ti", "Ti", "Ti", "Ti", "Ti", "Ti", "Ti", "Ti", "Ti", "Ti", "Ti", "Ti", "Ti", "Ti", "Ti", "Ti", "Ti", "Ti", "Ti", "Ti", "Ti", "Ti", "Ti", "Ti", "Ti", "Ti", "Ti", "Ti", "Ti", "Ti", "Ti", "Ti", "Ti", "Ti", "Ti", "Ti", "Ti", "Ti", "Ti"], "cell": [[11.7404, 0.0, 0.0], [-5.8702, 10.167485, 0.0], [0.0, 0.0, 13.9107]], "positions": [[-0.0, -0.0, -0.0], [0.0, 1.694581, 2.31845], [-0.0, -0.0, 4.6369], [0.0, 1.694581, 6.95535], [-0.0, -0.0, 9.2738], [0.0, 1.694581, 11.59225], [-1.46755, 2.541871, -0.0], [-1.46755, 4.236452, 2.31845], [-1.46755, 2.541871, 4.6369], [-1.46755, 4.236452, 6.95535], [-1.46755, 2.541871, 9.2738], [-1.46755, 4.236452, 11.59225], [-2.9351, 5.083742, -0.0], [-2.9351, 6.778323, 2.31845], [-2.9351, 5.083742, 4.6369], [-2.9351, 6.778323, 6.95535], [-2.9351, 5.083742, 9.2738], [-2.9351, 6.778323, 11.59225], [-4.40265, 7.625613, -0.0], [-4.40265, 9.320194, 2.31845], [-4.40265, 7.625613, 4.6369], [-4.40265, 9.320194, 6.95535], [-4.40265, 7.625613, 9.2738], [-4.40265, 9.320194, 11.59225], [2.9351, -0.0, -0.0], [2.9351, 1.694581, 2.31845], [2.9351, -0.0, 4.6369], [2.9351, 1.694581, 6.95535], [2.9351, -0.0, 9.2738], [2.9351, 1.694581, 11.59225], [1.46755, 2.541871, -0.0], [1.46755, 4.236452, 2.31845], [1.46755, 2.541871, 4.6369], [1.46755, 4.236452, 6.95535], [1.46755, 2.541871, 9.2738], [1.46755, 4.236452, 11.59225], [-0.0, 5.083742, -0.0], [-0.0, 6.778323, 2.31845], [-0.0, 5.083742, 4.6369], [-0.0, 6.778323, 6.95535], [-0.0, 5.083742, 9.2738], [-0.0, 6.778323, 11.59225], [-1.46755, 7.625613, -0.0], [-1.46755, 9.320194, 2.31845], [-1.46755, 7.625613, 4.6369], [-1.46755, 9.320194, 6.95535], [-1.46755, 7.625613, 9.2738], [-1.46755, 9.320194, 11.59225], [5.8702, -0.0, -0.0], [5.8702, 1.694581, 2.31845], [5.8702, -0.0, 4.6369], [5.8702, 1.694581, 6.95535], [5.8702, -0.0, 9.2738], [5.8702, 1.694581, 11.59225], [4.40265, 2.541871, -0.0], [4.40265, 4.236452, 2.31845], [4.40265, 2.541871, 4.6369], [4.40265, 4.236452, 6.95535], [4.40265, 2.541871, 9.2738], [4.40265, 4.236452, 11.59225], [2.9351, 5.083742, -0.0], [2.9351, 6.778323, 2.31845], [2.9351, 5.083742, 4.6369], [2.9351, 6.778323, 6.95535], [2.9351, 5.083742, 9.2738], [2.9351, 6.778323, 11.59225], [1.46755, 7.625613, -0.0], [1.46755, 9.320194, 2.31845], [1.46755, 7.625613, 4.6369], [1.46755, 9.320194, 6.95535], [1.46755, 7.625613, 9.2738], [1.46755, 9.320194, 11.59225], [8.8053, -0.0, -0.0], [8.8053, 1.694581, 2.31845], [8.8053, -0.0, 4.6369], [8.8053, 1.694581, 6.95535], [8.8053, -0.0, 9.2738], [8.8053, 1.694581, 11.59225], [7.33775, 2.541871, -0.0], [7.33775, 4.236452, 2.31845], [7.33775, 2.541871, 4.6369], [7.33775, 4.236452, 6.95535], [7.33775, 2.541871, 9.2738], [7.33775, 4.236452, 11.59225], [5.8702, 5.083742, -0.0], [5.8702, 6.778323, 2.31845], [5.8702, 5.083742, 4.6369], [5.8702, 6.778323, 6.95535], [5.8702, 5.083742, 9.2738], [5.8702, 6.778323, 11.59225], [4.40265, 7.625613, -0.0], [4.40265, 9.320194, 2.31845], [4.40265, 7.625613, 4.6369], [4.40265, 9.320194, 6.95535], [4.40265, 7.625613, 9.2738], [4.40265, 9.320194, 11.59225]]}}, {"cell": "grain with one Hg", "site": "in place of one Ti, 12 neighbours at 2.90–2.95 Å and the next at 4.16", "energy_from_the_grain_eV": 0.0, "k_mesh": [5, 5, 4], "energy_eV": -251742.8353877062, "stress_GPa": [[-0.1168, -0.0, -0.0], [-0.0, -0.1168, -0.0], [-0.0, -0.0, -0.4159]], "total_site_moment_bohr_magnetons": 0.0, "start_made_by": "relaxation in the learned potential PET-MAD", "start_angstrom": {"symbols": ["Hg", "Ti", "Ti", "Ti", "Ti", "Ti", "Ti", "Ti", "Ti", "Ti", "Ti", "Ti", "Ti", "Ti", "Ti", "Ti", "Ti", "Ti", "Ti", "Ti", "Ti", "Ti", "Ti", "Ti", "Ti", "Ti", "Ti", "Ti", "Ti", "Ti", "Ti", "Ti", "Ti", "Ti", "Ti", "Ti", "Ti", "Ti", "Ti", "Ti", "Ti", "Ti", "Ti", "Ti", "Ti", "Ti", "Ti", "Ti", "Ti", "Ti", "Ti", "Ti", "Ti", "Ti", "Ti", "Ti", "Ti", "Ti", "Ti", "Ti", "Ti", "Ti", "Ti", "Ti", "Ti", "Ti", "Ti", "Ti", "Ti", "Ti", "Ti", "Ti", "Ti", "Ti", "Ti", "Ti", "Ti", "Ti", "Ti", "Ti", "Ti", "Ti", "Ti", "Ti", "Ti", "Ti", "Ti", "Ti", "Ti", "Ti", "Ti", "Ti", "Ti", "Ti", "Ti", "Ti"], "cell": [[11.7404, 0.0, 0.0], [-5.8702, 10.167485, 0.0], [0.0, 0.0, 13.9107]], "positions": [[0.000944, 0.003896, 0.004883], [0.000944, 1.698377, 2.343766], [0.000944, 0.003896, 4.605064], [0.000944, 1.69306, 6.960233], [0.000944, 0.003896, 9.315402], [0.000944, 1.698377, 11.5767], [-1.51547, 2.525162, 0.004883], [-1.464598, 4.230049, 2.320685], [-1.460868, 2.547334, 4.645907], [-1.463639, 4.242913, 6.960233], [-1.460868, 2.547334, 9.274559], [-1.464598, 4.230049, 11.599782], [-2.92164, 5.094865, 0.004883], [-2.942071, 6.789108, 2.320685], [-2.937023, 5.085983, 4.638759], [-2.930451, 6.783507, 6.960233], [-2.937023, 5.085983, 9.281707], [-2.942071, 6.789108, 11.599782], [-4.443982, 7.597495, 0.004883], [-4.401793, 9.324141, 2.343766], [-4.39748, 7.633696, 4.645907], [-4.406398, 9.326799, 6.960233], [-4.39748, 7.633696, 9.274559], [-4.401793, 9.324141, 11.5767], [2.942631, 0.056516, 0.004883], [2.955611, 1.709774, 2.350587], [2.934532, -0.001857, 4.645907], [2.936991, 1.699023, 6.960233], [2.934532, -0.001857, 9.274559], [2.955611, 1.709774, 11.569879], [1.517358, 2.525162, 0.004883], [1.466486, 4.230049, 2.320685], [1.462756, 2.547334, 4.645907], [1.465527, 4.242913, 6.960233], [1.462756, 2.547334, 9.274559], [1.466486, 4.230049, 11.599782], [0.000944, 5.052847, 0.004883], [0.000944, 6.782219, 2.301944], [0.000944, 5.091858, 4.635804], [0.000944, 6.782219, 6.960233], [0.000944, 5.091858, 9.284662], [0.000944, 6.782219, 11.618522], [-1.496736, 7.646906, 0.004883], [-1.476529, 9.327501, 2.320685], [-1.462951, 7.6274, 4.635804], [-1.465869, 9.320239, 6.960233], [-1.462951, 7.6274, 9.284662], [-1.476529, 9.327501, 11.599782], [5.871144, -0.010556, 0.004883], [5.871144, 1.697927, 2.317384], [5.871144, 0.007207, 4.638759], [5.871144, 1.694888, 6.960233], [5.871144, 0.007207, 9.281707], [5.871144, 1.697927, 11.603082], [4.39311, 2.539714, 0.004883], [4.403118, 4.240623, 2.317384], [4.410047, 2.549493, 4.649133], [4.400486, 4.242143, 6.960233], [4.410047, 2.549493, 9.271333], [4.403118, 4.240623, 11.603082], [2.923528, 5.094865, 0.004883], [2.943959, 6.789108, 2.320685], [2.938911, 5.085983, 4.638759], [2.932339, 6.783507, 6.960233], [2.938911, 5.085983, 9.281707], [2.943959, 6.789108, 11.599782], [1.498624, 7.646906, 0.004883], [1.478417, 9.327501, 2.320685], [1.46484, 7.6274, 4.635804], [1.467757, 9.320239, 6.960233], [1.46484, 7.6274, 9.284662], [1.478417, 9.327501, 11.599782], [8.799657, 0.056516, 0.004883], [8.786677, 1.709774, 2.350587], [8.807756, -0.001857, 4.645907], [8.805297, 1.699023, 6.960233], [8.807756, -0.001857, 9.274559], [8.786677, 1.709774, 11.569879], [7.349178, 2.539714, 0.004883], [7.33917, 4.240623, 2.317384], [7.332241, 2.549493, 4.649133], [7.341802, 4.242143, 6.960233], [7.332241, 2.549493, 9.271333], [7.33917, 4.240623, 11.603082], [5.871144, 5.099745, 0.004883], [5.871144, 6.759625, 2.350587], [5.871144, 5.080188, 4.649133], [5.871144, 6.781126, 6.960233], [5.871144, 5.080188, 9.271333], [5.871144, 6.759625, 11.569879], [4.44587, 7.597495, 0.004883], [4.403681, 9.324141, 2.343766], [4.399368, 7.633696, 4.645907], [4.408286, 9.326799, 6.960233], [4.399368, 7.633696, 9.274559], [4.403681, 9.324141, 11.5767]]}, "relaxed_by_dft_angstrom": {"symbols": ["Hg", "Ti", "Ti", "Ti", "Ti", "Ti", "Ti", "Ti", "Ti", "Ti", "Ti", "Ti", "Ti", "Ti", "Ti", "Ti", "Ti", "Ti", "Ti", "Ti", "Ti", "Ti", "Ti", "Ti", "Ti", "Ti", "Ti", "Ti", "Ti", "Ti", "Ti", "Ti", "Ti", "Ti", "Ti", "Ti", "Ti", "Ti", "Ti", "Ti", "Ti", "Ti", "Ti", "Ti", "Ti", "Ti", "Ti", "Ti", "Ti", "Ti", "Ti", "Ti", "Ti", "Ti", "Ti", "Ti", "Ti", "Ti", "Ti", "Ti", "Ti", "Ti", "Ti", "Ti", "Ti", "Ti", "Ti", "Ti", "Ti", "Ti", "Ti", "Ti", "Ti", "Ti", "Ti", "Ti", "Ti", "Ti", "Ti", "Ti", "Ti", "Ti", "Ti", "Ti", "Ti", "Ti", "Ti", "Ti", "Ti", "Ti", "Ti", "Ti", "Ti", "Ti", "Ti", "Ti"], "cell": [[11.7404, 0.0, 0.0], [-5.8702, 10.167485, 0.0], [0.0, 0.0, 13.9107]], "positions": [[0.000944, 0.003896, 0.004883], [0.000944, 1.713036, 2.35265], [0.000944, 0.003896, 4.590989], [0.000944, 1.684565, 6.960233], [0.000944, 0.003896, 9.329478], [0.000944, 1.713036, 11.567816], [-1.508298, 2.536399, 0.004883], [-1.470717, 4.236947, 2.327493], [-1.461009, 2.545889, 4.651169], [-1.462338, 4.244829, 6.960233], [-1.461009, 2.545889, 9.269298], [-1.470717, 4.236947, 11.592973], [-2.932199, 5.088769, 0.004883], [-2.939157, 6.78036, 2.327493], [-2.938596, 5.085075, 4.641974], [-2.928142, 6.783676, 6.960233], [-2.938596, 5.085075, 9.278493], [-2.939157, 6.78036, 11.592973], [-4.430665, 7.598088, 0.004883], [-4.389097, 9.316811, 2.35265], [-4.398802, 7.634296, 4.651169], [-4.413754, 9.331047, 6.960233], [-4.398802, 7.634296, 9.269298], [-4.389097, 9.316811, 11.567816], [2.948776, 0.044687, 0.004883], [2.963911, 1.714566, 2.362966], [2.933351, -0.001012, 4.651169], [2.938906, 1.700129, 6.960233], [2.933351, -0.001012, 9.269298], [2.963911, 1.714566, 11.5575], [1.510186, 2.536399, 0.004883], [1.472605, 4.236947, 2.327493], [1.462897, 2.545889, 4.651169], [1.464226, 4.244829, 6.960233], [1.462897, 2.545889, 9.269298], [1.472605, 4.236947, 11.592973], [0.000944, 5.061841, 0.004883], [0.000944, 6.782219, 2.299814], [0.000944, 5.095152, 4.634407], [0.000944, 6.782219, 6.960233], [0.000944, 5.095152, 9.286059], [0.000944, 6.782219, 11.620652], [-1.488947, 7.642408, 0.004883], [-1.467496, 9.329352, 2.327493], [-1.460099, 7.625753, 4.634407], [-1.46486, 9.318154, 6.960233], [-1.460099, 7.625753, 9.286059], [-1.467496, 9.329352, 11.592973], [5.871144, 0.001636, 0.004883], [5.871144, 1.706219, 2.325014], [5.871144, 0.009023, 4.641974], [5.871144, 1.693906, 6.960233], [5.871144, 0.009023, 9.278493], [5.871144, 1.706219, 11.595452], [4.411302, 2.550217, 0.004883], [4.410298, 4.236477, 2.325014], [4.408335, 2.548505, 4.652392], [4.399636, 4.242634, 6.960233], [4.408335, 2.548505, 9.268074], [4.410298, 4.236477, 11.595452], [2.934087, 5.088769, 0.004883], [2.941045, 6.78036, 2.327493], [2.940484, 5.085075, 4.641974], [2.93003, 6.783676, 6.960233], [2.940484, 5.085075, 9.278493], [2.941045, 6.78036, 11.592973], [1.490835, 7.642408, 0.004883], [1.469384, 9.329352, 2.327493], [1.461987, 7.625753, 4.634407], [1.466748, 9.318154, 6.960233], [1.461987, 7.625753, 9.286059], [1.469384, 9.329352, 11.592973], [8.793512, 0.044687, 0.004883], [8.778378, 1.714566, 2.362966], [8.808937, -0.001012, 4.651169], [8.803383, 1.700129, 6.960233], [8.808937, -0.001012, 9.269298], [8.778378, 1.714566, 11.5575], [7.330987, 2.550217, 0.004883], [7.33199, 4.236477, 2.325014], [7.333953, 2.548505, 4.652392], [7.342652, 4.242634, 6.960233], [7.333953, 2.548505, 9.268074], [7.33199, 4.236477, 11.595452], [5.871144, 5.078739, 0.004883], [5.871144, 6.750042, 2.362966], [5.871144, 5.082164, 4.652392], [5.871144, 6.778915, 6.960233], [5.871144, 5.082164, 9.268074], [5.871144, 6.750042, 11.5575], [4.432553, 7.598088, 0.004883], [4.390985, 9.316811, 2.35265], [4.40069, 7.634296, 4.651169], [4.415642, 9.331047, 6.960233], [4.40069, 7.634296, 9.269298], [4.390985, 9.316811, 11.567816]]}}, {"cell": "close-packed stack, pure, with no fault", "k_mesh": [15, 15, 6], "energy_eV": -60104.81700104462, "stress_GPa": [[-0.0911, -0.0, 0.0], [-0.0, -0.0911, 0.0], [0.0, 0.0, -0.0926]], "total_site_moment_bohr_magnetons": 0.0, "start_made_by": "the ideal lattice", "start_angstrom": {"symbols": ["Ti", "Ti", "Ti", "Ti", "Ti", "Ti", "Ti", "Ti", "Ti", "Ti", "Ti", "Ti", "Ti", "Ti", "Ti", "Ti", "Ti", "Ti", "Ti", "Ti", "Ti", "Ti", "Ti", "Ti"], "cell": [[5.87, 0.0, 0.0], [2.935, 5.083569, 0.0], [0.0, 0.0, 13.911]], "positions": [[0.0, 0.0, 0.0], [7.3375, 4.236308, 2.3185], [1.4675, 2.541785, 0.0], [5.87, 1.694523, 2.3185], [2.935, 0.0, 0.0], [4.4025, 4.236308, 2.3185], [4.4025, 2.541785, 0.0], [2.935, 1.694523, 2.3185], [0.0, 0.0, 4.637], [7.3375, 4.236308, 6.9555], [1.4675, 2.541785, 4.637], [5.87, 1.694523, 6.9555], [2.935, 0.0, 4.637], [4.4025, 4.236308, 6.9555], [4.4025, 2.541785, 4.637], [2.935, 1.694523, 6.9555], [0.0, 0.0, 9.274], [7.3375, 4.236308, 11.5925], [1.4675, 2.541785, 9.274], [5.87, 1.694523, 11.5925], [2.935, 0.0, 9.274], [4.4025, 4.236308, 11.5925], [4.4025, 2.541785, 9.274], [2.935, 1.694523, 11.5925]]}, "relaxed_by_dft_angstrom": {"symbols": ["Ti", "Ti", "Ti", "Ti", "Ti", "Ti", "Ti", "Ti", "Ti", "Ti", "Ti", "Ti", "Ti", "Ti", "Ti", "Ti", "Ti", "Ti", "Ti", "Ti", "Ti", "Ti", "Ti", "Ti"], "cell": [[5.87, 0.0, 0.0], [2.935, 5.083569, 0.0], [0.0, 0.0, 13.911]], "positions": [[-0.0, 0.0, 0.0], [7.3375, 4.236308, 2.3185], [1.4675, 2.541785, 0.0], [5.87, 1.694523, 2.3185], [2.935, 0.0, 0.0], [4.4025, 4.236308, 2.3185], [4.4025, 2.541785, 0.0], [2.935, 1.694523, 2.3185], [-0.0, 0.0, 4.637], [7.3375, 4.236308, 6.9555], [1.4675, 2.541785, 4.637], [5.87, 1.694523, 6.9555], [2.935, 0.0, 4.637], [4.4025, 4.236308, 6.9555], [4.4025, 2.541785, 4.637], [2.935, 1.694523, 6.9555], [-0.0, 0.0, 9.274], [7.3375, 4.236308, 11.5925], [1.4675, 2.541785, 9.274], [5.87, 1.694523, 11.5925], [2.935, 0.0, 9.274], [4.4025, 4.236308, 11.5925], [4.4025, 2.541785, 9.274], [2.935, 1.694523, 11.5925]]}}, {"cell": "close-packed stack, pure, with a fault", "k_mesh": [15, 15, 6], "energy_eV": -60104.166062664975, "stress_GPa": [[0.0061, 0.0, -0.0003], [0.0, 0.0061, 0.0002], [-0.0003, 0.0002, -1.2946]], "total_site_moment_bohr_magnetons": 0.0, "start_made_by": "the ideal lattice", "start_angstrom": {"symbols": ["Ti", "Ti", "Ti", "Ti", "Ti", "Ti", "Ti", "Ti", "Ti", "Ti", "Ti", "Ti", "Ti", "Ti", "Ti", "Ti", "Ti", "Ti", "Ti", "Ti", "Ti", "Ti", "Ti", "Ti"], "cell": [[5.87, 0.0, 0.0], [2.935, 5.083569, 0.0], [-1.4675, 0.847262, 13.911]], "positions": [[0.0, 0.0, 0.0], [7.3375, 4.236308, 2.3185], [1.4675, 2.541785, 0.0], [5.87, 1.694523, 2.3185], [2.935, 0.0, 0.0], [4.4025, 4.236308, 2.3185], [4.4025, 2.541785, 0.0], [2.935, 1.694523, 2.3185], [2.935, 5.083569, 4.637], [1.4675, 4.236308, 6.9555], [1.4675, 2.541785, 4.637], [-0.0, 1.694523, 6.9555], [5.87, 5.083569, 4.637], [4.4025, 4.236308, 6.9555], [4.4025, 2.541785, 4.637], [2.935, 1.694523, 6.9555], [2.935, 5.083569, 9.274], [1.4675, 4.236308, 11.5925], [1.4675, 2.541785, 9.274], [-0.0, 1.694523, 11.5925], [5.87, 5.083569, 9.274], [4.4025, 4.236308, 11.5925], [4.4025, 2.541785, 9.274], [2.935, 1.694523, 11.5925]]}, "relaxed_by_dft_angstrom": {"symbols": ["Ti", "Ti", "Ti", "Ti", "Ti", "Ti", "Ti", "Ti", "Ti", "Ti", "Ti", "Ti", "Ti", "Ti", "Ti", "Ti", "Ti", "Ti", "Ti", "Ti", "Ti", "Ti", "Ti", "Ti"], "cell": [[5.87, 0.0, 0.0], [2.935, 5.083569, 0.0], [-1.4675, 0.847262, 13.911]], "positions": [[0.000113, -6.5e-05, 0.008602], [7.337815, 4.236126, 2.331054], [1.467613, 2.541719, 0.008602], [5.870315, 1.694342, 2.331054], [2.935113, -6.5e-05, 0.008602], [4.402815, 4.236126, 2.331054], [4.402613, 2.541719, 0.008602], [2.935315, 1.694342, 2.331054], [2.935317, 5.083386, 4.650367], [1.467183, 4.236491, 6.942133], [1.467817, 2.541601, 4.650367], [-0.000317, 1.694707, 6.942133], [5.870317, 5.083386, 4.650367], [4.402183, 4.236491, 6.942133], [4.402817, 2.541601, 4.650367], [2.934683, 1.694707, 6.942133], [2.934685, 5.083751, 9.261446], [1.467387, 4.236373, 11.583898], [1.467185, 2.541966, 9.261446], [-0.000113, 1.694589, 11.583898], [5.869685, 5.083751, 9.261446], [4.402387, 4.236373, 11.583898], [4.402185, 2.541966, 9.261446], [2.934887, 1.694589, 11.583898]]}}, {"cell": "close-packed stack, one Hg, with no fault", "k_mesh": [15, 15, 6], "energy_eV": -71428.37232228776, "stress_GPa": [[0.0596, 0.0, -0.0], [0.0, 0.0596, -0.0], [-0.0, -0.0, -0.3332]], "total_site_moment_bohr_magnetons": 0.0, "start_made_by": "the ideal lattice", "start_angstrom": {"symbols": ["Hg", "Ti", "Ti", "Ti", "Ti", "Ti", "Ti", "Ti", "Ti", "Ti", "Ti", "Ti", "Ti", "Ti", "Ti", "Ti", "Ti", "Ti", "Ti", "Ti", "Ti", "Ti", "Ti", "Ti"], "cell": [[5.878, 0.0, 0.0], [2.939, 5.090497, 0.0], [0.0, 0.0, 13.932]], "positions": [[0.0, 0.0, 0.0], [7.3475, 4.242081, 2.322], [1.4695, 2.545249, 0.0], [5.878, 1.696832, 2.322], [2.939, 0.0, 0.0], [4.4085, 4.242081, 2.322], [4.4085, 2.545249, 0.0], [2.939, 1.696832, 2.322], [0.0, 0.0, 4.644], [7.3475, 4.242081, 6.966], [1.4695, 2.545249, 4.644], [5.878, 1.696832, 6.966], [2.939, 0.0, 4.644], [4.4085, 4.242081, 6.966], [4.4085, 2.545249, 4.644], [2.939, 1.696832, 6.966], [0.0, 0.0, 9.288], [7.3475, 4.242081, 11.61], [1.4695, 2.545249, 9.288], [5.878, 1.696832, 11.61], [2.939, 0.0, 9.288], [4.4085, 4.242081, 11.61], [4.4085, 2.545249, 9.288], [2.939, 1.696832, 11.61]]}, "relaxed_by_dft_angstrom": {"symbols": ["Hg", "Ti", "Ti", "Ti", "Ti", "Ti", "Ti", "Ti", "Ti", "Ti", "Ti", "Ti", "Ti", "Ti", "Ti", "Ti", "Ti", "Ti", "Ti", "Ti", "Ti", "Ti", "Ti", "Ti"], "cell": [[5.878, 0.0, 0.0], [2.939, 5.090497, 0.0], [0.0, 0.0, 13.932]], "positions": [[0.0, 0.0, -0.0], [7.332953, 4.233682, 2.348981], [1.518149, 2.517161, -0.0], [5.878, 1.71363, 2.348981], [2.939, 0.056175, 0.0], [4.423047, 4.233682, 2.348981], [4.359851, 2.517161, -0.0], [2.939, 1.696832, 2.409799], [0.0, 0.0, 4.588373], [7.357078, 4.247611, 6.966], [1.461189, 2.550047, 4.659447], [5.878, 1.685773, 6.966], [2.939, -0.009597, 4.659447], [4.398922, 4.247611, 6.966], [4.416811, 2.550047, 4.659447], [2.939, 1.696832, 6.966], [0.0, 0.0, 9.343627], [7.332953, 4.233682, 11.583019], [1.461189, 2.550047, 9.272553], [5.878, 1.71363, 11.583019], [2.939, -0.009597, 9.272553], [4.423047, 4.233682, 11.583019], [4.416811, 2.550047, 9.272553], [2.939, 1.696832, 11.522201]]}}, {"cell": "close-packed stack, one Hg in layer 1 from a fault", "k_mesh": [15, 15, 6], "energy_eV": -71428.00933503904, "stress_GPa": [[0.2605, 0.0016, -0.0132], [0.0016, 0.2623, 0.0076], [-0.0132, 0.0076, -1.1527]], "total_site_moment_bohr_magnetons": 0.0, "start_made_by": "the ideal lattice", "start_angstrom": {"symbols": ["Hg", "Ti", "Ti", "Ti", "Ti", "Ti", "Ti", "Ti", "Ti", "Ti", "Ti", "Ti", "Ti", "Ti", "Ti", "Ti", "Ti", "Ti", "Ti", "Ti", "Ti", "Ti", "Ti", "Ti"], "cell": [[5.878, 0.0, 0.0], [2.939, 5.090497, 0.0], [-1.4695, 0.848416, 13.932]], "positions": [[0.0, 0.0, 0.0], [7.3475, 4.242081, 2.322], [1.4695, 2.545249, 0.0], [5.878, 1.696832, 2.322], [2.939, 0.0, 0.0], [4.4085, 4.242081, 2.322], [4.4085, 2.545249, 0.0], [2.939, 1.696832, 2.322], [2.939, 5.090497, 4.644], [1.4695, 4.242081, 6.966], [1.4695, 2.545249, 4.644], [0.0, 1.696832, 6.966], [5.878, 5.090497, 4.644], [4.4085, 4.242081, 6.966], [4.4085, 2.545249, 4.644], [2.939, 1.696832, 6.966], [2.939, 5.090497, 9.288], [1.4695, 4.242081, 11.61], [1.4695, 2.545249, 9.288], [0.0, 1.696832, 11.61], [5.878, 5.090497, 9.288], [4.4085, 4.242081, 11.61], [4.4085, 2.545249, 9.288], [2.939, 1.696832, 11.61]]}, "relaxed_by_dft_angstrom": {"symbols": ["Hg", "Ti", "Ti", "Ti", "Ti", "Ti", "Ti", "Ti", "Ti", "Ti", "Ti", "Ti", "Ti", "Ti", "Ti", "Ti", "Ti", "Ti", "Ti", "Ti", "Ti", "Ti", "Ti", "Ti"], "cell": [[5.878, 0.0, 0.0], [2.939, 5.090497, 0.0], [-1.4695, 0.848416, 13.932]], "positions": [[-0.00031, 0.000179, -0.040064], [7.346596, 4.238395, 2.350453], [1.474576, 2.542318, 0.028845], [5.88074, 1.699458, 2.350453], [2.938829, 0.004757, 0.029982], [4.412765, 4.239619, 2.346843], [4.404295, 2.543018, 0.029982], [2.938784, 1.696957, 2.447606], [2.941992, 5.08877, 4.585214], [1.475083, 4.248829, 6.949847], [1.458325, 2.551701, 4.671461], [-0.003052, 1.688624, 6.949847], [5.87718, 5.076441, 4.671162], [4.403381, 4.245037, 6.946956], [4.420263, 2.552987, 4.671162], [2.941736, 1.695253, 6.972405], [2.924168, 5.09906, 9.275966], [1.47016, 4.193326, 11.566749], [1.468415, 2.545875, 9.287708], [0.042553, 1.720638, 11.566749], [5.8922, 5.100458, 9.288977], [4.405938, 4.24356, 11.507391], [4.406973, 2.527971, 9.288977], [2.89241, 1.723731, 11.575326]]}}, {"cell": "close-packed stack, one Hg in layer 2 from a fault", "k_mesh": [15, 15, 6], "energy_eV": -71427.94206681098, "stress_GPa": [[0.1686, 0.0072, -0.0007], [0.0072, 0.1769, 0.0004], [-0.0007, 0.0004, -1.2056]], "total_site_moment_bohr_magnetons": 0.0, "start_made_by": "the ideal lattice", "start_angstrom": {"symbols": ["Ti", "Hg", "Ti", "Ti", "Ti", "Ti", "Ti", "Ti", "Ti", "Ti", "Ti", "Ti", "Ti", "Ti", "Ti", "Ti", "Ti", "Ti", "Ti", "Ti", "Ti", "Ti", "Ti", "Ti"], "cell": [[5.878, 0.0, 0.0], [2.939, 5.090497, 0.0], [-1.4695, 0.848416, 13.932]], "positions": [[0.0, 0.0, 0.0], [7.3475, 4.242081, 2.322], [1.4695, 2.545249, 0.0], [5.878, 1.696832, 2.322], [2.939, 0.0, 0.0], [4.4085, 4.242081, 2.322], [4.4085, 2.545249, 0.0], [2.939, 1.696832, 2.322], [2.939, 5.090497, 4.644], [1.4695, 4.242081, 6.966], [1.4695, 2.545249, 4.644], [0.0, 1.696832, 6.966], [5.878, 5.090497, 4.644], [4.4085, 4.242081, 6.966], [4.4085, 2.545249, 4.644], [2.939, 1.696832, 6.966], [2.939, 5.090497, 9.288], [1.4695, 4.242081, 11.61], [1.4695, 2.545249, 9.288], [0.0, 1.696832, 11.61], [5.878, 5.090497, 9.288], [4.4085, 4.242081, 11.61], [4.4085, 2.545249, 9.288], [2.939, 1.696832, 11.61]]}, "relaxed_by_dft_angstrom": {"symbols": ["Ti", "Hg", "Ti", "Ti", "Ti", "Ti", "Ti", "Ti", "Ti", "Ti", "Ti", "Ti", "Ti", "Ti", "Ti", "Ti", "Ti", "Ti", "Ti", "Ti", "Ti", "Ti", "Ti", "Ti"], "cell": [[5.878, 0.0, 0.0], [2.939, 5.090497, 0.0], [-1.4695, 0.848416, 13.932]], "positions": [[0.044749, 0.024583, -0.022131], [7.347861, 4.241872, 2.295076], [1.470585, 2.494204, -0.022131], [5.8256, 1.727086, 2.349243], [2.895123, 0.025332, -0.020731], [4.4086, 4.182017, 2.349491], [4.407808, 2.545648, -0.058975], [2.991068, 1.726778, 2.349491], [2.946066, 5.095143, 4.668992], [1.469836, 4.241887, 6.896559], [1.469009, 2.536806, 4.668992], [0.009377, 1.691418, 6.97162], [5.870639, 5.094747, 4.66839], [4.406677, 4.253428, 6.971115], [4.408459, 2.545272, 4.745644], [2.928261, 1.692738, 6.971115], [2.934197, 5.089792, 9.273069], [1.460069, 4.247526, 11.598673], [1.467709, 2.54976, 9.273069], [-0.001346, 1.697609, 11.62342], [5.882752, 5.087753, 9.270192], [4.418865, 4.245183, 11.606991], [4.410538, 2.544072, 9.285838], [2.941496, 1.686305, 11.606991]]}}, {"cell": "close-packed stack, one Hg in layer 3 from a fault", "k_mesh": [15, 15, 6], "energy_eV": -71427.72369563922, "stress_GPa": [[0.1894, -0.0139, -0.001], [-0.0139, 0.1734, 0.0006], [-0.001, 0.0006, -1.4705]], "total_site_moment_bohr_magnetons": 0.0, "start_made_by": "the ideal lattice", "start_angstrom": {"symbols": ["Ti", "Ti", "Ti", "Ti", "Ti", "Ti", "Ti", "Ti", "Hg", "Ti", "Ti", "Ti", "Ti", "Ti", "Ti", "Ti", "Ti", "Ti", "Ti", "Ti", "Ti", "Ti", "Ti", "Ti"], "cell": [[5.878, 0.0, 0.0], [2.939, 5.090497, 0.0], [-1.4695, 0.848416, 13.932]], "positions": [[0.0, 0.0, 0.0], [7.3475, 4.242081, 2.322], [1.4695, 2.545249, 0.0], [5.878, 1.696832, 2.322], [2.939, 0.0, 0.0], [4.4085, 4.242081, 2.322], [4.4085, 2.545249, 0.0], [2.939, 1.696832, 2.322], [2.939, 5.090497, 4.644], [1.4695, 4.242081, 6.966], [1.4695, 2.545249, 4.644], [0.0, 1.696832, 6.966], [5.878, 5.090497, 4.644], [4.4085, 4.242081, 6.966], [4.4085, 2.545249, 4.644], [2.939, 1.696832, 6.966], [2.939, 5.090497, 9.288], [1.4695, 4.242081, 11.61], [1.4695, 2.545249, 9.288], [0.0, 1.696832, 11.61], [5.878, 5.090497, 9.288], [4.4085, 4.242081, 11.61], [4.4085, 2.545249, 9.288], [2.939, 1.696832, 11.61]]}, "relaxed_by_dft_angstrom": {"symbols": ["Ti", "Ti", "Ti", "Ti", "Ti", "Ti", "Ti", "Ti", "Hg", "Ti", "Ti", "Ti", "Ti", "Ti", "Ti", "Ti", "Ti", "Ti", "Ti", "Ti", "Ti", "Ti", "Ti", "Ti"], "cell": [[5.878, 0.0, 0.0], [2.939, 5.090497, 0.0], [-1.4695, 0.848416, 13.932]], "positions": [[-0.001191, 0.000688, 0.0837], [7.328123, 4.226815, 2.308263], [1.458531, 2.551582, -0.019224], [5.881532, 1.721247, 2.308263], [2.93851, -0.013102, -0.012844], [4.428897, 4.230305, 2.310825], [4.419602, 2.552224, -0.012844], [2.937543, 1.697674, 2.248915], [2.936171, 5.09213, 4.64127], [1.458959, 4.232757, 6.980914], [1.518788, 2.516792, 4.661033], [0.002804, 1.710623, 6.980914], [5.876443, 5.147606, 4.66073], [4.420147, 4.235356, 6.976487], [4.358263, 2.518042, 4.66073], [2.93745, 1.697727, 7.045492], [2.937154, 5.091563, 9.210366], [1.474751, 4.251845, 11.60263], [1.461475, 2.549882, 9.301295], [-0.005831, 1.687403, 11.60263], [5.880984, 5.083296, 9.290638], [4.403795, 4.244797, 11.574011], [4.416229, 2.546265, 9.290638], [2.944869, 1.693444, 11.625167]]}}], "run_times": ["r²SCAN lattice constants in the DFT code (2 atoms): 86 s on 16 vCPUs (Intel Xeon).", "r²SCAN equation of state in the DFT code (2 atoms): 23 s on 16 vCPUs (Intel Xeon).", "vibrations with the learned potential PET-MAD (96 atoms): 45 s on 16 vCPUs (AMD EPYC).", "search for sites, and vibrations, with the learned potential PET-MAD (96 atoms): 139 s on 16 vCPUs (AMD EPYC).", "r²SCAN relaxation, 4 runs (24 to 96 atoms): 23 to 219 s each on 16 vCPUs (AMD EPYC).", "r²SCAN relaxation, 4 runs (24 atoms): 317 to 417 s each on 60 vCPUs (AMD EPYC).", "search for states of lower symmetry with the learned potential PET-MAD (24 atoms): 27 s on 16 vCPUs (AMD EPYC)."]}